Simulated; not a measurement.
{"formula": "LaYO2(CN2)", "space_group": "P3m1", "property": "large polarons", "method": {"name": "r²SCAN, by Fröhlich's model and Feynman's solution of it, from the band masses, the Born charges and the vibrations at Γ", "program": "dft", "known_error": "In our tests on six simple semiconductors and halides, the electrons' coupling lay within 20% of the value that follows from measurements in five (listed by Devreese, arXiv:cond-mat/0004497) and was half of it in CuCl (whose measured phonon we took from memory), and holes, edges of d or f bands and compounds of Pb, Bi or Po weren't tested."}, "notes": ["Masses are in electron masses, at the polar phonons' energy from each band edge, and α is the Fröhlich coupling. The model leaves out short-range forces, which can trap a carrier whatever its α.", "Here k is in the reciprocal vectors of the cell that is given.", "The remaining notes are on the crystal's structure and ground state.", "The gap in r²SCAN is typically 20 to 30% too narrow, by our tests."], "structure": {"cell": {"a": 3.858, "c": 8.302}, "sites": [["La", "1a", 0, 0, 0], ["Y", "1b", "1/3", "2/3", 0.3595], ["C", "1c", "2/3", "1/3", 0.6724], ["O", "1a", 0, 0, 0.2935], ["O", "1b", "1/3", "2/3", 0.0881], ["N", "1c", "2/3", "1/3", 0.5246], ["N", "1c", "2/3", "1/3", 0.8205]], "relaxed_in": "r²SCAN", "starting_structure": "a calculated one from the Open Quantum Materials Database"}, "values": {"electron_frohlich_coupling": null, "electron_polaron_binding_meV": null, "electron_polaron_mass_m_e": null, "hole_frohlich_coupling": 5.86, "hole_polaron_binding_meV": null, "hole_polaron_mass_m_e": null, "mean_longitudinal_polar_phonon_meV": 62}, "ground_state": {"method": "r²SCAN", "program": "dft", "energy_above_hull_meV_per_atom": 31, "magnetic_order": "none"}, "notes_on_the_results": {"notes": ["ε∞ is 3.90 and ε₀ is 12.4, and 1/ε∞ − 1/ε₀, as a mean over directions, is 0.177. The longitudinal polar modes that screen most lie between 32 and 81 meV.", "Electrons, at K: the conductivity mass is 1.9, and α uses ⟨√m⟩² = 1.9. Summed over the polar modes, α is 3.60, and with a mean phonon of 63 meV the length √(ħ/2mω) is 5.6 Å. The polaron is bound by 238 meV, and its mass is 5.3. With the band's anisotropy, the coupling adds to the polaron's mass, to first order, as α = 4.44 would in a round band. By direction and band, the masses run from about 1.2 to 11 or more, so one mass stands for them only roughly. So heavy a carrier, with so short a length, may really be a small polaron, which this model doesn't describe. The band is no ellipsoid, and by a rough estimate its warping could change the polaron's mass by over a fifth. None of these numbers for the electrons counts as a value, since in r²SCAN another valley at Γ, or a flat stretch of the band, lies within 0.05 eV of their edge, and the model leaves that out.", "Holes, at a point near k = (0.09, 0.09, 0): the conductivity mass is 2.4, and α uses ⟨√m⟩² = 4.3. Summed over the polar modes, α is 5.86, and with a mean phonon of 60 meV the length √(ħ/2mω) is 3.9 Å. The polaron is bound by 394 meV, and its mass is 32. With the band's anisotropy, the coupling adds to the polaron's mass, to first order, as α = 8.86 would in a round band. By direction and band, the masses run from about 1.1 to 25 or more, so one mass stands for them only roughly. The polaron's binding and mass count as no value, since so strongly coupled a carrier may well trap itself and hop, which a large polaron's model doesn't describe. At K the valence bands are within 0.05 eV of this edge, which a parabola with that conductivity mass wouldn't be, so the holes' values are rough.", "Each band within 0.12 eV of an edge is calculated out to 0.4 Å⁻¹ from it, and interpolated smoothly between the calculated directions. The conductivity mass is from the carriers' mean squared speed in those bands, by Boltzmann's weights. Their kT is set to two fifths of the phonons' energy, so that a parabolic band's current would be carried at that energy.", "For the coupling and the range of masses, a band is taken as a parabola in each direction, which understates α and the polaron's mass where it flattens further out. Where it doesn't reach the phonons' energy, the parabola is fitted where it comes nearest to that, and is rough. In the coupling, a split-off band counts by its Boltzmann factor at 300 K, or is left out if it's over 0.04 eV away and flat in some direction. A polaron's mass is the conductivity mass times the factor that Feynman's whole solution gives for the ellipsoid that best fits its band."]}, "run_times": {"this_property": ["r²SCAN DFPT Γ-point phonons, permittivity and Born charges with their ground state (7 atoms, 108 k-points, further k-points of its own for the field's response): 12 s on 16 vCPUs (AMD EPYC).", "r²SCAN single point with band energies, 5 runs (7 atoms, 108 k-points): from 6 s (bands at 3 k-points) to 15 s (bands at 197 k-points) on 4 vCPUs (AMD EPYC), summing to 46 s.", "Together these used 6.3 vCPU-minutes."]}}